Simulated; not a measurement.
{"title": "Diffusion of Zn through IrAl, by Ir vacancies", "series": ["Guests in IrAl, on the Ir site", "Zn in intermetallic compounds, on a host atom's site"], "method": "Plane-wave PAW DFT in our DFT code, in a neutral periodic cell of the ideal crystal, of fixed size, at 0 K, with no zero-point energy or spin–orbit coupling. The learned potential PET-OMat-S 1.0 proposed starting structures, and gives none of the values. r²SCAN relaxed them with quicker settings: a 2×2×2 k-mesh, a smearing of 0.2 eV, coarser grids, larger cores for a host's late metals, and plane waves that fade out around 390 eV. r²SCAN's energies are single points at those structures, on a 5×5×5 mesh (interpolated from a coarser one) with that cutoff at 570 eV and a search for lower electronic and magnetic states, and are extrapolated from a smearing of 0.1 eV to none. PBEsol, RPBE and optB86b-vdW gave single points on the coarse mesh, with spin only where r²SCAN has moments and with those structures stretched to each one's own lattice, and take r²SCAN's correction for the mesh.", "search": "The potential found 6 forms and tried 29 paths between them. r²SCAN then made 7 relaxations, screened the saddles that could matter by single points, and made 4 climbing-image elastic bands, from bent starts. No saddle's vibrations were calculated. The search allows one vacancy, within 5.4 Å of the guest, and at most one host atom on a wrong site, so it leaves out clusters of vacancies. This is diffusion through the perfect lattice, while in a real film grain boundaries are often much faster.", "definitions": "The migration barrier is the highest saddle of the lowest path found on which the guest can travel without end, over the defect's lowest form. The pair has to travel as a whole, so the vacancy must also get round the guest, or leave it and come back. A binding energy is positive where the two attract. The activation energies are the highest saddle over the lone guest on its site, with and without the cost of making the vacancy, and hold at low temperature while few guests are paired. But where a vacancy costs less than the binding energy, most guests on these sites are paired in equilibrium, so the one with equilibrium vacancies counts from the pair, and equals the migration barrier. Clusters aren't allowed for. A guest that prefers another sort of site has to pay that difference too. A removed host atom joins its own pure element (face-centred cubic Ir; face-centred cubic Al), so energies for different sites aren't for one equilibrium. A relaxation volume is by how much the defect would swell a free crystal, and directions are on the conventional cell's three axes.", "known_errors": "Against measurements, the main method's activation energies with equilibrium vacancies, taken at a pure element's chemical potential or midway between the two and not at these records' narrower limits, were 51% off on average (2.25 eV, and at worst 101% too high, for Mo in MoSi₂) for 10 cases in TiC, ZrC, NbC, NiAl, MoSi₂, TiSi₂, CoSi₂ and TiN, and 9 were too high. That misses our mark for the values. The other functionals erred alike. The cell's size and the search's limits explain a part. The rest, which wasn't tested, is probably that real samples are off stoichiometry, and diffuse by clusters of defects or along boundaries. So diffusion in a real film may be many decades faster. The barrier wasn't checked apart from the other terms. In tests, a final mesh 1.6 times as dense moved 9 barriers by 0.01 eV on average (0.4% of their size, and 0.03 eV at most), and 21 vacancies' formation energies by 0.03 eV on average (1.4% of their size, and 0.13 eV at most). Cells of twice the size moved 14 barriers by 0.09 eV on average (3.0% of their size, and 0.39 eV at most), and 12 vacancies' formation energies by 0.07 eV on average (2.3% of their size, and 0.29 eV at most). VASP in our DFT code's place moved 7 barriers by 0.01 eV on average (0.3% of their size, and 0.02 eV at most), and 4 vacancies' formation energies by 0.01 eV on average (0.3% of their size, and 0.02 eV at most). The search can miss a lower path or form. Of 53 routes that a test searched again, twice as hard and with other potentials, 4 ended with a saddle or a resting form over 0.1 eV lower, and 2 with one that much higher, by up to 23% of the barrier. Binding energies are less sure in proportion. The denser mesh moved 7 of them by 0.03 eV on average (9% of their size, and 0.06 eV at most), and the larger cells moved 10 by 0.04 eV (10%, and 0.14 eV at most).", "doubts": ["Some of these results are doubtful; see the notes after them."], "host": {"name": "IrAl", "structure": "CsCl type", "space_group": "Pm-3m (221)", "r²SCAN lattice constants, Å": [2.994, 2.994, 2.994], "r²SCAN bulk modulus, GPa": 250, "supercell": "108 sites, at least 12.7 Å from their images", "formation energy, eV per atom": {"r²SCAN": -1.04, "PBEsol": -0.93, "RPBE": -0.92, "optB86b-vdW": -0.93}, "r²SCAN mean Bader charges, e": {"Ir": -2.33, "Al": 2.33}}, "values": {"migration barrier, eV": {"r²SCAN": 4.91, "PBEsol": 4.63, "RPBE": 4.29, "optB86b-vdW": 4.38}, "vacancy's formation energy, eV": {"against pure Ir": {"r²SCAN": 0.61, "PBEsol": 0.62, "RPBE": 0.56, "optB86b-vdW": 0.57}}, "binding energy of the lowest pair, eV": {"r²SCAN": 0.0, "PBEsol": 0.01, "RPBE": 0.01, "optB86b-vdW": 0.01}, "activation energy at a fixed concentration of vacancies, eV": {"r²SCAN": 4.91, "PBEsol": 4.62, "RPBE": 4.28, "optB86b-vdW": 4.37}, "r²SCAN binding energy of a pair 5.19 Å apart, partly with the quicker settings, eV": 0.0, "the path's highest hop that moves the guest": {"in which": "an atom of Al moves 2.26 Å and the guest moves 2.22 Å", "its top over the lowest pair, eV": {"r²SCAN": 1.14, "PBEsol": 1.08, "RPBE": 0.98, "optB86b-vdW": 1.01}}, "directions": "That barrier is for travel in all three dimensions.", "agreement": "r²SCAN, PBEsol, RPBE and optB86b-vdW put the migration barrier from 4.29 to 4.91 eV, a spread of 13% of r²SCAN's value."}, "rates": {"about": "Each is log₁₀ of a rate in s⁻¹, as ν exp(−E/kT) with that functional's energy. ν is 3.6 THz, the frequency in a sine-shaped well of the limiting hop's r²SCAN height, length and mass. That leaves out the entropy and the number of equivalent hops, which can add two or more decades, and an error of 0.1 eV is 0.75 decades at 400 °C.", "one pair's passages over the highest saddle": {"100 °C": {"r²SCAN": -53.8, "PBEsol": -49.9, "RPBE": -45.4, "optB86b-vdW": -46.6}, "400 °C": {"r²SCAN": -24.2, "PBEsol": -22.1, "RPBE": -19.6, "optB86b-vdW": -20.3}, "800 °C": {"r²SCAN": -10.5, "PBEsol": -9.2, "RPBE": -7.6, "optB86b-vdW": -8.0}}}, "the lowest form, in r²SCAN": {"form": "The guest is on a site of Ir, 0.09 Å from its centre. Empty site: Ir (4.1 Å from the guest).", "guest's nearest atoms' distances, Å": {"Al": [2.59, 2.59, 2.59, 2.59, 2.59, 2.6, 2.65, 2.65], "Ir": [2.92, 2.92, 2.97, 2.98, 3.06, 3.06]}, "guest's Bader charge, e": -0.19, "guest's Bader volume, Å³": 13.5, "guest's moment, μB": 0.0, "relaxation volume, Å³": -4.3, "atoms around the guest (x y z from it, Å)": "Al 1.53 1.42 1.53; Al 1.53 -1.42 1.53; Al -1.56 1.49 1.43; Al 1.43 1.50 -1.56; Al 1.43 -1.50 -1.56; Al -1.56 -1.50 1.43; Al -1.55 1.48 -1.55; Al -1.55 -1.48 -1.55; Ir 2.92 0.00 -0.10; Ir -0.10 0.00 2.92; Ir -0.06 2.97 -0.06; Ir -0.06 -2.98 -0.06; Ir -0.07 0.00 -3.06; Ir -3.06 0.00 -0.07"}, "the highest saddle, in r²SCAN": {"on a hop in which": "an atom of Ir moves 3.05 Å", "that atom's nearest atoms' distances, Å": {"Al": [2.21, 2.34, 2.35, 2.55]}, "guest's nearest atoms' distances, Å": {"Al": [2.39, 2.39, 2.51, 2.51, 2.61, 2.73, 2.79, 2.79], "Ir": [2.69, 2.81, 2.81]}, "guest's Bader charge, e": -0.45, "guest's Bader volume, Å³": 13.9, "guest's moment, μB": 0.0, "relaxation volume, Å³": 3.1, "atoms around the guest (x y z from it, Å)": "Al -1.41 1.31 -1.41; Al 1.23 -1.64 1.23; Al -1.34 1.24 1.73; Al 1.74 1.24 -1.33; Al -1.33 -1.81 -1.33; Ir 0.18 2.68 0.18; Al 1.78 1.07 1.78; Al -1.37 -1.78 1.65; Al 1.65 -1.79 -1.37; Ir 0.17 -0.26 -2.79; Ir -2.80 -0.26 0.17; Ir 0.15 -0.31 3.18; Ir 3.18 -0.32 0.16; Ir 0.12 -3.40 0.11"}, "path": {"about": "Energies here are r²SCAN's with the quicker settings, over form A, which is the lowest with the final ones. These hops can be repeated without end, and each round advances the guest by 2.12 Å along [0 1 -1] on average.", "forms": {"A": {"energy, eV": 0.0, "form": "The guest is on a site of Ir, 0.09 Å from its centre. Empty site: Ir (4.1 Å from the guest)."}, "B": {"energy, eV": 0.01, "form": "The guest is on a site of Ir, 0.17 Å from its centre. Empty site: Ir (5.0 Å from the guest)."}, "C": {"energy, eV": 0.86, "form": "The guest is on a site of Al, 0.31 Å from its centre. Empty or shared site: Ir (2.3 Å from the guest). An atom of Al (2.6 Å from the guest) stands on a site of Ir."}}, "hops": [{"from": "A", "to": "B", "in which": "an atom of Ir moves 3.05 Å", "top, eV": 4.9}, {"from": "B", "to": "A", "in which": "an atom of Ir moves 3.05 Å", "top, eV": 4.9}, {"from": "A", "to": "C", "in which": "an atom of Al moves 2.26 Å and the guest moves 2.22 Å", "top, eV": 1.14}, {"from": "C", "to": "C", "in which": "an atom of Al moves 2.31 Å and an atom of Al moves 2.31 Å", "top, eV": 1.93}, {"from": "C", "to": "A", "in which": "an atom of Al moves 2.26 Å and the guest moves 2.22 Å", "top, eV": 1.14}]}, "notes_on_the_results": {"doubts": ["In r²SCAN this ideal crystal would gain by forming vacancies at any chemical potentials, so a real one probably differs from it, and nothing is given for an equilibrium.", "A host atom's hop limits the path, and atoms can take wrong sites well under its top. Cycles with two host atoms on wrong sites weren't tried, so the barrier is an upper bound."]}, "run_times": ["r²SCAN relaxation of the perfect supercell, in our DFT code (108 atoms): 48 s on 16 vCPUs (AMD EPYC).", "r²SCAN single points at the full cutoff, on the fine mesh with a search for lower electronic states, and on the coarse mesh, in our DFT code, 7 runs (107 to 108 atoms): 34 to 40 s each on one H100.", "single points in PBEsol, RPBE, optB86b-vdW, in our DFT code, 4 runs (107 to 108 atoms): 11 to 22 s each on one H100.", "relaxations of a reference crystal or molecule in each functional, in our DFT code, 8 runs (1 to 2 atoms): 6 to 16 s each on 8 vCPUs (AMD EPYC, Intel Xeon).", "a search for forms and paths with the learned potential PET-OMat-S 1.0, which only proposes structures (107 atoms): 234 s on 8 vCPUs (Intel Xeon).", "a stretch of the search for the lowest path, which is many r²SCAN relaxations and elastic bands, in our DFT code (107 atoms): 69 s on one H100.", "a search for single sites' forms with the learned potential PET-OMat-S 1.0, which only proposes structures, 2 runs (107 to 108 atoms): 61 to 259 s each on 4 vCPUs (AMD EPYC, Intel Xeon).", "r²SCAN relaxations of one site, in our DFT code, 2 runs (107 to 108 atoms): 30 to 35 s each on 8 vCPUs (AMD EPYC)."]}